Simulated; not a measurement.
{"formula": "NdP5O14", "space_group": "P2_1/c", "property": "band gap under pressure", "method": {"name": "r²SCAN, from cells of slightly less and more volume with the shape and atoms relaxed, at 0 K", "program": "our DFT code", "known_error": "In our tests of r²SCAN on nine mostly stiff crystals without moments, the gap's dE/d ln V was on average 1.0 eV from the measured one and its dE/dP 7 meV per GPa, though a soft crystal's error per GPa can be many times that; none of those tests used our PAW files with 4f in the core."}, "notes": ["With 4f held in the core, the band edges are those of the other electrons, and the real crystal may have a 4f level between them.", "The remaining notes are on the crystal's structure and ground state.", "Nd is calculated as trivalent, with its 4f electrons held in the core, so their moment and levels are left out. Its PAW file is pslibrary's, regenerated with an added f projector that was set by agreement with VASP.", "The gap in r²SCAN is usually too narrow, but the 4f levels that are left out, above all Pr's and Tb's, can really lie inside a wide gap, and make the real one narrower still."], "structure": {"cell": {"a": 8.795, "b": 9.036, "c": 13.058, "beta": 90.65}, "sites": [["Nd", "4e", 0.223, 0.1907, 0.0015], ["P", "4e", 0.0101, 0.5075, 0.7047], ["P", "4e", 0.1858, 0.7462, 0.4998], ["P", "4e", 0.2525, 0.5477, 0.1647], ["P", "4e", 0.2757, 0.5519, 0.8369], ["P", "4e", 0.492, 0.0028, 0.8253], ["O", "4e", 0.0329, 0.6858, 0.9928], ["O", "4e", 0.0835, 0.1189, 0.8494], ["O", "4e", 0.0875, 0.1148, 0.1516], ["O", "4e", 0.0877, 0.5678, 0.2057], ["O", "4e", 0.1324, 0.5999, 0.7721], ["O", "4e", 0.2099, 0.5847, 0.4984], ["O", "4e", 0.2678, 0.0951, 0.3836], ["O", "4e", 0.2749, 0.6927, 0.1009], ["O", "4e", 0.2807, 0.0902, 0.6089], ["O", "4e", 0.2957, 0.684, 0.9133], ["O", "4e", 0.3605, 0.5795, 0.2578], ["O", "4e", 0.4141, 0.5816, 0.7658], ["O", "4e", 0.4169, 0.1153, 0.1261], ["O", "4e", 0.423, 0.123, 0.8854]], "relaxed_in": "r²SCAN", "starting_structure": "a measured one from the Crystallography Open Database"}, "values": {"gap_slope_with_pressure_meV_per_GPa": 58.9, "gap_slope_with_log_volume_eV": -3.22, "least_direct_gap_slope_with_log_volume_eV": -3.22, "hydrostatic_bulk_modulus_GPa": 54.7}, "ground_state": {"method": "r²SCAN", "program": "our DFT code", "energy_above_hull_meV_per_atom": 0, "band_gap_eV": 6.34, "magnetic_order_without_4f_moments": "none"}, "notes_on_the_results": {"notes": ["With 2% less and more volume (steps of 0.02 in ln V), and the shape and atoms relaxed, the pressure changes by +1.13 and −1.06 GPa, which is a bulk modulus of 54.7 GPa. Each 1% of volume changes a by 0.35%, b by 0.44% and c by 0.20%, and the angles too.", "The r²SCAN gap changes by +65 meV when squeezed and by −64 meV when stretched, so dE/d ln V is −3.22 eV and dE/dP is 58.9 meV per GPa.", "The gap stays direct, so the least direct gap has nearly the same slope."]}, "run_times": {"this_property": ["Our DFT code, r²SCAN relaxation in a fixed cell, 7 runs (80 atoms, 36 k-points): from 84 s (6 steps) to 2.8 min (7 steps) on 16 vCPUs (Intel Xeon), summing to 15 min.", "Our DFT code, r²SCAN single point with band energies, 3 runs (80 atoms, 12 k-points, bands at 34 k-points): 43 to 51 s each on 16 vCPUs (Intel Xeon), summing to 2.4 min.", "Together these used 4.5 vCPU-hours."]}}